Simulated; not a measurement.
{"formula": "Li3TlCl6", "space_group": "R3", "property": "spin–orbit splittings at the band edges", "method": {"name": "r²SCAN with spin–orbit coupling", "program": "dft", "known_error": "In our tests on 11 semiconductors with no atom heavier than tellurium, r²SCAN's split-off energies were typically 5% under the measured ones (in Carrier and Wei, arXiv:cond-mat/0403409), while its gaps are usually too narrow, and its spin splittings have had only one test against measurement (Sakano et al., arXiv:1205.3005)."}, "notes": ["The bands, and so the gap, were made self-consistent with spin–orbit coupling, with no atom moved.", "Coordinates of k are in the reciprocal axes of the conventional cell.", "The remaining notes are on the crystal's structure and ground state.", "The gap of a halide in r²SCAN is typically 25 to 35% too narrow, by our tests."], "structure": {"cell": {"a": 6.445, "c": 17.718}, "sites": [["Li", "3a", 0, 0, 0], ["Li", "3a", 0, 0, 0.2035], ["Li", "3a", 0, 0, 0.4979], ["Tl", "3a", 0, 0, 0.6916], ["Cl", "9b", 0.0031, 0.3129, 0.097], ["Cl", "9b", 0.008, 0.6886, 0.5956]], "relaxed_in": "r²SCAN", "starting_structure": "a calculated one from the Alexandria database"}, "values": {"r²SCAN_gap_without_the_coupling_eV": 2.73, "r²SCAN_gap_with_the_coupling_eV": 2.72, "valence_top_at": "near k = (0.15, 0.15, 0.02)", "conduction_bottom_at": "Γ", "valence_spin_splitting_meV": 36, "conduction_spin_splitting_meV": 0, "conduction_spin_splitting_coefficient_α_eV_Å": "under 0.05"}, "ground_state": {"method": "r²SCAN", "program": "dft", "energy_above_hull_meV_per_atom": 11, "magnetic_order": "none"}, "notes_on_the_results": {"notes": ["Without the coupling, neither edge is a threefold level that lies clear of the other bands, so no split-off energy is given.", "Spins at the valence edge: the band's two branches lie 36 meV apart. The edge is a valley away from the k-points at which time reversal makes them meet, so it has no linear coefficient.", "Spins at the conduction edge: the band's two branches lie within 1 meV of each other. Near Γ they have no splitting that is linear in k, or one with a coefficient under 0.05 eV Å. The fit gives about 0.009, which is too small to be resolved here."]}, "run_times": {"this_property": ["r²SCAN+SOC single point with band energies (10 atoms, 50 k-points, with a search for the band edges over many further k-points): 10 s on 16 vCPUs (AMD EPYC)."]}}